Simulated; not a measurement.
{"material": "NiGa on InAlP₂(001)", "family": "semiconductors under one contact", "design": {"semiconductor": "InAlP2", "face": "(001)", "contact": "NiGa"}, "name": "NiGa on InAlP₂(001)", "semiconductor": "InAlP2", "semiconductor_face": "(001)", "contact": "NiGa", "contact_structure": "CsCl type", "contact_space_group": "Pm-3m", "spin": "none, so any magnetic order is left out", "terminating_element": null, "segregated_element": null, "method": "Periodic cells of alternating semiconductor and contact, each with two interfaces and its own orientation of the contact, which takes the strain. The learned potential PET-MAD chose each cell's endings and arrangement. Our DFT code then relaxed all but the semiconductor's middle in r²SCAN (PAW, 480 eV). A barrier joins r²SCAN's Fermi level to the bulk's HSE06 band edges through the electrostatic potential in that middle, with spin–orbit coupling in the valence edge. It and the interface energy are means of the cell's two interfaces. The interface energy is against the bulk semiconductor and the strained contact, whose strain energy is the learned potential's, at the chemical potentials given, which are in the middle of any range that is left free, and against the pure element for any added atoms. That with no reservoir has each cell at the potentials that favour it least, of those that the two crystals allow with the difference between the two mixed elements held as given. A relaxation has settled once its forces are under 0.12 eV/Å and the next step promises under 0.03 eV, or once they are under 0.35 eV/Å and two steps have gained under 0.03 eV.", "check_against_measurements": {"summary": "The calculated electron barriers were compared with 84 published values, for cleanly laid metals and a few silicides on 16 semiconductors, and their difference between two semiconductors under one contact was 0.42 eV off (root mean square), or 0.38 eV without two partly finished cases. Diamond, SiC, GaN and ZnO were then set aside, as their barriers had been 0.6 to 1.2 eV off in separate checks of changing the contact, and on the other eleven it was 0.30 eV off, against 0.58 eV for predicting none, with barriers that were 0.16 eV too low on average, and nearly 0.4 eV on ZnS, ZnTe and CdTe. The difference between two contacts on one III–V crystal was worse than predicting none, and so was that between two nitrides or other such compounds on Si or Ge. On Ge, counting a later comparison, six of the seven contacts that were calculated under 0.35 eV measure 0.49 to 0.60. The ordered alloys, InAs, GaSb, AlSb, AlP, BP, BAs, BeTe, CdSe, the polar faces of CdS, compound contacts on any of these but Si and Ge, hole barriers, interface energies and the effect of changing the face are unchecked.", "properties": {"electron barrier": {"bar": "missed, with an error in a change of 0.42 eV, against a bar of 0.40 and 1.50 for predicting no change, once two partly finished cases are counted", "least_change_taken_as_resolved": "0.45 eV"}}, "failed": {"a barrier's change between two contacts on one III–V crystal": "an error in a change of 0.22 eV, against a bar of 0.40 and 0.17 for predicting no change", "a barrier's change between two nitrides or other such compounds on Si or Ge": "an error in a change of 0.36 eV, against a bar of 0.40 and 0.26 for predicting no change"}}, "notes": ["every interface is clean and at 0 K; the search lets the outer 3 to 4 Å of each crystal mix, which for a reactive metal can take up most or all of the contact, as that may be only 11 Å thick", "the search is short and can miss the lowest arrangement, and the barriers have no image lowering or band bending", "the k-mesh is shifted to leave out the zone's centre, so states at a band's very edge aren't sampled; a negative barrier means that the Fermi level lies in the band, and its size is rough", "VASP supplied the band edges' small steps from the k-mesh to the true extrema, and the spin–orbit shift", "the two mixed elements' chemical potentials differ as the energies of formation of InP and AlP do, or as nearly as the contact allows", "InAlP₂ is an ordered crystal, which stands for the alloy with equal parts"], "caution": "Some of these results are doubtful; see the notes after them.", "electron_barrier_eV": 1.22, "hole_barrier_eV": 1.01, "hse06_band_gap_eV": 2.23, "interface_energy_J_per_m2": 0.7, "interface_energy_with_no_reservoir_J_per_m2": 1.1, "values_are": "means over the cells", "cells_without_a_result": 0, "barrier_standard_error_eV": 0.14, "barrier_standard_error_is": "from these cells' scatter", "chemical_potentials_against_the_elements_eV": {"In": -0.36, "Al": -1.1, "P": -0.36, "Ni": -0.36, "Ga": -0.36}, "cells": [{"contact_face": "(100)", "contact_strains_percent": [-1.4, -1.4], "area_angstrom2": 64.4, "formula": "Al16Ga32In16Ni36P36", "electron_barrier_eV": 1.08, "hole_barrier_eV": 1.15, "interface_energy_J_per_m2": 0.46, "rough_electron_barriers_at_the_semiconductors_upper_and_lower_faces_from_the_field_in_its_middle_eV": [1.17, 0.98], "k_mesh": [4, 4, 1], "largest_force_eV_per_angstrom": 0.044, "relaxation_settled": true, "thickest_mixed_layer_angstrom": 0.0, "contact_atoms": 68, "contact_atoms_over_3.6_angstrom_from_the_semiconductors": 48, "structure_from_the_learned_potential": {"lattice_angstrom": [[8.024, 0.0, 0.0], [0.0, 8.024, 0.0], [2.009, 1.985, 36.753]], "species": ["Ni", "Ni", "Ni", "Ni", "Ni", "Ni", "Ni", "Ni", "Ga", "Ga", "Ga", "Ga", "Ga", "Ga", "Ga", "Ga", "Ni", "Ni", "Ni", "Ni", "Ni", "Ni", "P", "P", "P", "P", "In", "In", "In", "In", "P", "P", "P", "P", "Al", "Al", "Al", "Al", "P", "P", "P", "P", "In", "In", "In", "In", "P", "P", "P", "P", "Al", "Al", "Al", "Al", "P", "P", "P", "P", "In", "In", "In", "In", "P", "P", "P", "P", "Al", "Al", "Al", "Al", "P", "P", "P", "P", "In", "In", "In", "In", "P", "P", "P", "P", "Al", "Al", "Al", "Al", "P", "P", "P", "P", "Ni", "Ni", "Ni", "Ni", "Ni", "Ni", "Ga", "Ga", "Ga", "Ga", "Ga", "Ga", "Ga", "Ga", "Ni", "Ni", "Ni", "Ni", "Ni", "Ni", "Ni", "Ni", "Ga", "Ga", "Ga", "Ga", "Ga", "Ga", "Ga", "Ga", "Ni", "Ni", "Ni", "Ni", "Ni", "Ni", "Ni", "Ni", "Ga", "Ga", "Ga", "Ga", "Ga", "Ga", "Ga", "Ga"], "cartesian_positions_angstrom": [[2.006, 6.022, -15.461], [2.006, 2.01, -15.466], [6.017, 6.022, -15.438], [6.018, 2.01, -15.443], [7.988, 0.003, -15.416], [7.988, 4.016, -15.415], [4.045, 0.004, -15.414], [4.045, 4.016, -15.414], [2.004, 4.016, -14.053], [2.004, 8.028, -14.053], [6.017, 4.014, -13.933], [6.017, 8.028, -13.933], [4.061, 6.023, -13.892], [4.062, 2.011, -13.893], [7.974, 2.01, -13.893], [7.974, 6.022, -13.892], [3.96, 4.018, -12.545], [3.96, 8.031, -12.545], [0.051, 4.016, -12.542], [0.051, 0.005, -12.542], [2.009, 2.013, -12.506], [2.009, 6.025, -12.504], [6.016, 8.031, -11.49], [6.017, 4.019, -11.49], [2.005, 4.02, -11.423], [2.005, 0.009, -11.423], [6.019, 6.026, -9.971], [6.019, 2.014, -9.97], [2.009, 6.028, -9.719], [2.009, 2.017, -9.718], [7.961, 6.024, -8.29], [7.961, 2.012, -8.29], [4.08, 6.025, -8.289], [4.08, 2.013, -8.289], [4.03, 4.019, -6.994], [8.012, 8.03, -6.995], [4.03, 8.03, -6.994], [8.012, 4.018, -6.995], [6.022, 0.0, -5.687], [6.022, 4.012, -5.687], [2.009, 0.0, -5.714], [2.009, 4.012, -5.714], [6.018, 6.018, -4.14], [6.018, 2.006, -4.14], [2.006, 6.018, -4.14], [2.006, 2.006, -4.14], [0.0, 6.018, -2.588], [0.0, 2.006, -2.588], [4.012, 6.018, -2.588], [4.012, 2.006, -2.588], [0.0, 0.0, -1.294], [8.024, 4.012, -1.294], [4.012, 8.024, -1.294], [4.012, 4.012, -1.294], [6.018, 0.0, 0.0], [6.018, 4.012, 0.0], [2.006, 0.0, 0.0], [2.006, 4.012, 0.0], [6.018, 6.018, 1.552], [6.018, 2.006, 1.552], [2.006, 6.018, 1.552], [2.006, 2.006, 1.552], [0.0, 6.018, 3.104], [0.0, 2.006, 3.104], [4.012, 6.018, 3.104], [4.012, 2.006, 3.104], [0.0, 0.0, 4.398], [8.024, 4.012, 4.398], [4.012, 8.024, 4.398], [4.012, 4.012, 4.398], [6.018, -0.006, 5.696], [6.018, 4.005, 5.687], [2.006, -0.006, 5.697], [2.006, 4.005, 5.687], [2.003, 6.005, 7.25], [6.015, 6.006, 7.25], [2.002, 2.006, 7.25], [6.014, 2.006, 7.25], [4.01, 5.973, 8.797], [8.02, 2.026, 8.797], [4.008, 2.026, 8.797], [-0.002, 5.973, 8.797], [8.022, 8.011, 10.009], [4.01, 8.011, 10.009], [4.01, 3.999, 10.183], [8.022, 3.999, 10.183], [6.014, 8.001, 11.397], [2.002, 8.001, 11.397], [2.004, 3.991, 11.46], [6.016, 3.991, 11.46], [4.008, 8.004, 12.528], [8.02, 8.004, 12.528], [2.004, 6.054, 12.556], [6.016, 6.054, 12.556], [2.003, 1.926, 12.556], [6.016, 1.926, 12.556], [8.021, 2.041, 13.899], [4.009, 2.041, 13.898], [4.01, 5.941, 13.899], [8.022, 5.941, 13.9], [6.016, 3.991, 13.913], [2.004, 3.991, 13.913], [2.002, 8.003, 14.057], [6.015, 8.003, 14.057], [2.005, 2.028, 15.414], [6.017, 2.028, 15.414], [2.007, 5.955, 15.415], [6.018, 5.955, 15.415], [4.012, 3.991, 15.437], [8.023, 3.991, 15.44], [4.01, 8.003, 15.453], [8.022, 8.004, 15.457], [8.024, 1.986, 16.895], [6.016, 8.004, 16.9], [8.025, 5.999, 16.894], [6.018, 3.992, 16.92], [4.012, 1.985, 16.894], [2.006, 8.004, 16.9], [4.013, 5.999, 16.893], [2.007, 3.992, 16.92], [6.016, 1.983, 18.375], [4.013, 8.005, 18.372], [6.016, 6.004, 18.374], [4.014, 3.993, 18.374], [2.01, 1.983, 18.375], [8.024, 8.005, 18.374], [2.011, 6.004, 18.374], [8.025, 3.994, 18.376], [8.025, 1.987, 19.83], [6.019, 8.006, 19.856], [8.025, 6.002, 19.83], [6.019, 3.994, 19.854], [4.014, 1.987, 19.845], [2.008, 8.006, 19.855], [4.014, 6.001, 19.845], [2.009, 3.994, 19.854]]}, "structure_relaxed_in_r2scan": {"lattice_angstrom": [[8.024, 0.0, 0.0], [0.0, 8.024, 0.0], [2.007, 1.984, 36.747]], "species": ["Ni", "Ni", "Ni", "Ni", "Ni", "Ni", "Ni", "Ni", "Ga", "Ga", "Ga", "Ga", "Ga", "Ga", "Ga", "Ga", "Ni", "Ni", "Ni", "Ni", "Ni", "Ni", "P", "P", "P", "P", "In", "In", "In", "In", "P", "P", "P", "P", "Al", "Al", "Al", "Al", "P", "P", "P", "P", "In", "In", "In", "In", "P", "P", "P", "P", "Al", "Al", "Al", "Al", "P", "P", "P", "P", "In", "In", "In", "In", "P", "P", "P", "P", "Al", "Al", "Al", "Al", "P", "P", "P", "P", "In", "In", "In", "In", "P", "P", "P", "P", "Al", "Al", "Al", "Al", "P", "P", "P", "P", "Ni", "Ni", "Ni", "Ni", "Ni", "Ni", "Ga", "Ga", "Ga", "Ga", "Ga", "Ga", "Ga", "Ga", "Ni", "Ni", "Ni", "Ni", "Ni", "Ni", "Ni", "Ni", "Ga", "Ga", "Ga", "Ga", "Ga", "Ga", "Ga", "Ga", "Ni", "Ni", "Ni", "Ni", "Ni", "Ni", "Ni", "Ni", "Ga", "Ga", "Ga", "Ga", "Ga", "Ga", "Ga", "Ga"], "cartesian_positions_angstrom": [[2.006, 6.021, -15.47], [2.006, 2.01, -15.463], [6.017, 6.021, -15.408], [6.018, 2.009, -15.4], [7.977, 0.004, -15.416], [7.977, 4.014, -15.416], [4.058, 0.004, -15.417], [4.058, 4.015, -15.416], [2.006, 4.019, -14.058], [2.006, 8.024, -14.058], [6.018, 4.017, -13.934], [6.018, 8.026, -13.934], [4.051, 6.022, -13.873], [4.055, 2.01, -13.873], [7.98, 2.009, -13.873], [7.984, 6.021, -13.873], [3.969, 4.016, -12.531], [3.969, 8.027, -12.531], [0.042, 4.016, -12.531], [0.042, 0.003, -12.531], [2.006, 2.01, -12.496], [2.006, 6.022, -12.474], [6.017, 8.025, -11.488], [6.017, 4.017, -11.488], [2.006, 4.012, -11.436], [2.006, 0.008, -11.436], [6.019, 6.021, -9.977], [6.019, 2.009, -9.98], [2.007, 6.022, -9.731], [2.007, 2.01, -9.731], [7.963, 6.02, -8.308], [7.962, 2.008, -8.309], [4.075, 6.02, -8.308], [4.076, 2.008, -8.309], [4.024, 4.013, -7.002], [8.014, 8.026, -7.002], [4.024, 8.026, -7.002], [8.014, 4.013, -7.002], [6.019, 0.001, -5.688], [6.019, 4.012, -5.688], [2.007, 0.001, -5.708], [2.007, 4.012, -5.708], [6.018, 6.018, -4.14], [6.018, 2.006, -4.14], [2.006, 6.018, -4.14], [2.006, 2.006, -4.14], [0.0, 6.018, -2.588], [0.0, 2.006, -2.588], [4.012, 6.018, -2.588], [4.012, 2.006, -2.588], [0.0, 0.0, -1.294], [8.024, 4.012, -1.294], [4.012, 8.024, -1.294], [4.012, 4.012, -1.294], [6.018, 0.0, 0.0], [6.018, 4.012, 0.0], [2.006, 0.0, 0.0], [2.006, 4.012, 0.0], [6.018, 6.018, 1.552], [6.018, 2.006, 1.552], [2.006, 6.018, 1.552], [2.006, 2.006, 1.552], [0.0, 6.018, 3.104], [0.0, 2.006, 3.104], [4.012, 6.018, 3.104], [4.012, 2.006, 3.104], [0.0, 0.0, 4.398], [8.024, 4.012, 4.398], [4.012, 8.024, 4.398], [4.012, 4.012, 4.398], [6.018, -0.005, 5.705], [6.018, 4.007, 5.697], [2.006, -0.005, 5.705], [2.006, 4.007, 5.697], [2.004, 6.007, 7.256], [6.017, 6.007, 7.256], [2.004, 2.006, 7.256], [6.017, 2.006, 7.256], [4.011, 5.978, 8.81], [8.022, 2.026, 8.812], [4.011, 2.026, 8.81], [-0.001, 5.978, 8.812], [8.023, 8.013, 10.024], [4.011, 8.013, 10.022], [4.011, 4.001, 10.191], [8.023, 4.001, 10.193], [6.019, 8.006, 11.419], [2.003, 8.006, 11.419], [2.007, 3.995, 11.47], [6.016, 3.995, 11.469], [4.011, 8.007, 12.525], [8.023, 8.007, 12.539], [2.008, 6.044, 12.532], [6.016, 6.044, 12.532], [2.008, 1.945, 12.532], [6.015, 1.945, 12.532], [8.024, 2.041, 13.877], [4.012, 2.038, 13.882], [4.012, 5.951, 13.882], [8.024, 5.947, 13.877], [6.015, 3.994, 13.922], [2.008, 3.994, 13.922], [2.009, 8.006, 14.06], [6.014, 8.006, 14.06], [2.004, 2.041, 15.421], [6.02, 2.041, 15.421], [2.004, 5.947, 15.421], [6.02, 5.947, 15.421], [4.012, 3.994, 15.41], [8.024, 3.994, 15.397], [4.011, 8.006, 15.449], [8.023, 8.006, 15.435], [8.024, 1.995, 16.881], [6.021, 8.006, 16.889], [8.024, 5.993, 16.881], [6.023, 3.994, 16.914], [4.012, 1.995, 16.883], [2.002, 8.006, 16.889], [4.012, 5.993, 16.883], [2.002, 3.994, 16.914], [6.015, 1.981, 18.377], [4.012, 8.006, 18.368], [6.015, 6.007, 18.377], [4.013, 3.994, 18.376], [2.01, 1.981, 18.377], [8.024, 8.006, 18.365], [2.01, 6.006, 18.377], [8.025, 3.994, 18.374], [8.024, 1.99, 19.835], [6.028, 8.006, 19.865], [8.024, 5.998, 19.835], [6.029, 3.994, 19.866], [4.013, 1.989, 19.851], [1.996, 8.006, 19.865], [4.013, 5.998, 19.851], [1.997, 3.994, 19.866]]}}, {"contact_face": "(100)", "contact_strains_percent": [-1.4, -1.4], "area_angstrom2": 80.5, "formula": "Al20Ga40In20Ni47P45", "electron_barrier_eV": 1.36, "hole_barrier_eV": 0.87, "interface_energy_J_per_m2": 0.94, "k_mesh": [4, 4, 1], "largest_force_eV_per_angstrom": 0.061, "relaxation_settled": true, "thickest_mixed_layer_angstrom": 0.3, "contact_atoms": 87, "contact_atoms_over_3.6_angstrom_from_the_semiconductors": 50, "structure_from_the_learned_potential": {"lattice_angstrom": [[4.012, 8.024, 0.0], [-8.024, 4.012, 0.0], [0.497, 0.107, 36.663]], "species": ["Ni", "Ni", "Ni", "Ni", "Ni", "Ni", "Ni", "Ni", "Ni", "Ni", "Ga", "Ga", "Ga", "Ga", "Ga", "Ga", "Ga", "Ga", "Ga", "Ga", "Ni", "Ni", "Ni", "Ni", "Ni", "Ni", "Ni", "Ni", "P", "P", "P", "P", "Ni", "P", "Ni", "In", "In", "In", "In", "In", "P", "P", "P", "P", "P", "Al", "Al", "Al", "Al", "Al", "P", "P", "P", "P", "P", "In", "In", "In", "In", "In", "P", "P", "P", "P", "P", "Al", "Al", "Al", "Al", "Al", "P", "P", "P", "P", "P", "In", "In", "In", "In", "In", "P", "P", "P", "P", "P", "Al", "Al", "Al", "Al", "Al", "P", "P", "P", "P", "P", "In", "In", "In", "In", "In", "P", "P", "P", "P", "P", "Al", "Al", "Al", "Al", "Al", "Ni", "P", "P", "P", "P", "P", "Ni", "Ni", "Ni", "Ni", "Ni", "Ni", "Ga", "Ga", "Ga", "Ga", "Ga", "Ga", "Ga", "Ga", "Ga", "Ga", "Ni", "Ni", "Ni", "Ni", "Ni", "Ni", "Ni", "Ni", "Ni", "Ni", "Ga", "Ga", "Ga", "Ga", "Ga", "Ga", "Ga", "Ga", "Ga", "Ga", "Ni", "Ni", "Ni", "Ni", "Ni", "Ni", "Ni", "Ni", "Ni", "Ni", "Ga", "Ga", "Ga", "Ga", "Ga", "Ga", "Ga", "Ga", "Ga", "Ga"], "cartesian_positions_angstrom": [[-7.995, 3.987, -15.598], [-1.944, 6.012, -15.533], [-5.102, 3.544, -15.513], [-4.378, 9.207, -15.514], [0.467, 2.803, -15.49], [1.229, 8.441, -15.494], [-4.752, 6.452, -15.482], [0.881, 5.564, -15.445], [-1.538, 8.875, -15.411], [-2.359, 3.146, -15.407], [-6.312, 5.098, -14.104], [-0.444, 7.251, -14.036], [-3.455, 4.783, -14.031], [2.453, 6.87, -14.019], [-3.172, 7.571, -14.003], [-1.092, 1.509, -14.0], [-2.83, 10.516, -13.999], [-0.733, 4.464, -13.986], [-5.967, 7.995, -13.918], [-3.951, 1.997, -13.829], [0.793, 5.955, -12.514], [-4.737, 6.102, -12.522], [-1.994, 8.992, -12.395], [-1.909, 3.068, -12.361], [0.605, 2.152, -12.3], [-4.383, 10.11, -12.061], [-5.937, 3.875, -11.767], [1.896, 8.062, -11.648], [-0.015, 0.2, -11.623], [-3.675, 4.281, -11.592], [-0.33, 7.734, -11.574], [-3.745, 7.916, -11.555], [-5.939, 8.082, -11.543], [-0.165, 4.171, -11.536], [-3.975, 2.017, -11.438], [-2.018, 6.042, -10.031], [-5.986, 6.059, -9.92], [-2.103, 10.186, -9.875], [1.979, 6.008, -9.852], [-1.923, 1.838, -9.823], [-0.017, 10.031, -8.327], [-3.994, 6.016, -8.3], [-0.036, 6.025, -8.287], [0.044, 2.014, -8.268], [-4.024, 10.045, -8.249], [-4.0, 4.019, -7.019], [-0.014, 8.026, -7.011], [-4.008, 8.007, -6.996], [0.002, 4.037, -6.993], [0.011, 0.015, -6.965], [-5.998, 4.013, -5.692], [2.01, 4.012, -5.694], [1.997, 8.027, -5.699], [-2.004, 4.007, -5.698], [-2.007, 8.024, -5.693], [-2.006, 10.03, -4.14], [-6.018, 6.018, -4.14], [2.006, 6.018, -4.14], [-2.006, 2.006, -4.14], [-2.006, 6.018, -4.14], [0.0, 10.03, -2.588], [-4.012, 6.018, -2.588], [-4.012, 10.03, -2.588], [0.0, 2.006, -2.588], [0.0, 6.018, -2.588], [-4.012, 4.012, -1.294], [-4.012, 8.024, -1.294], [0.0, 0.0, -1.294], [0.0, 4.012, -1.294], [0.0, 8.024, -1.294], [-6.018, 4.012, 0.0], [2.006, 4.012, 0.0], [2.006, 8.024, 0.0], [-2.006, 4.012, 0.0], [-2.006, 8.024, 0.0], [-2.006, 10.03, 1.552], [-6.018, 6.018, 1.552], [2.006, 6.018, 1.552], [-2.006, 2.006, 1.552], [-2.006, 6.018, 1.552], [0.0, 10.03, 3.104], [-4.012, 6.018, 3.104], [-4.012, 10.03, 3.104], [0.0, 2.006, 3.104], [0.0, 6.018, 3.104], [-4.012, 4.012, 4.398], [-4.012, 8.024, 4.398], [0.0, 0.0, 4.398], [0.0, 4.012, 4.398], [0.0, 8.024, 4.398], [-6.004, 3.994, 5.692], [2.005, 4.022, 5.66], [1.982, 8.033, 5.715], [-2.018, 3.997, 5.677], [-1.983, 8.035, 5.703], [-6.03, 6.034, 7.203], [-2.001, 6.006, 7.228], [2.002, 6.006, 7.25], [-1.901, 10.031, 7.294], [-2.113, 2.027, 7.289], [-0.044, 1.895, 8.698], [-3.969, 10.008, 8.733], [-4.018, 6.126, 8.736], [-0.01, 5.652, 8.765], [-4.017, 2.049, 9.001], [-4.017, 11.976, 9.991], [-4.042, 4.161, 10.057], [-3.928, 8.078, 10.076], [-0.034, 3.685, 10.227], [-0.032, 6.959, 10.661], [0.19, 9.322, 11.13], [-6.026, 4.696, 11.298], [2.098, 4.268, 11.36], [2.081, 7.998, 11.415], [-2.13, 4.295, 11.428], [-1.964, 8.255, 11.44], [-1.937, 10.52, 11.478], [-1.577, 2.166, 11.751], [1.041, 2.534, 12.272], [1.332, 6.073, 12.427], [-7.822, 4.12, 12.446], [-1.384, 6.145, 12.5], [-3.494, 2.057, 13.513], [-5.435, 8.098, 13.712], [-0.183, 4.466, 13.738], [-3.038, 4.843, 13.739], [-2.324, 10.51, 13.764], [-2.663, 7.747, 13.779], [-5.798, 5.232, 13.831], [-0.709, 1.754, 13.906], [0.138, 7.406, 13.936], [2.929, 6.907, 13.954], [-4.594, 3.641, 15.139], [-4.253, 6.521, 15.227], [1.004, 2.917, 15.248], [-3.823, 9.246, 15.287], [-1.5, 6.056, 15.252], [1.401, 5.656, 15.295], [-7.465, 4.109, 15.285], [-1.06, 8.984, 15.306], [-1.899, 3.288, 15.324], [1.7, 8.594, 15.41], [-5.847, 5.292, 16.734], [-2.25, 10.552, 16.75], [-2.632, 7.676, 16.759], [-3.075, 4.912, 16.753], [-0.621, 1.707, 16.767], [2.971, 6.911, 16.764], [-5.453, 8.09, 16.762], [-3.49, 2.139, 16.792], [0.127, 7.278, 16.748], [-0.25, 4.502, 16.728], [-7.459, 4.106, 18.252], [-3.853, 9.3, 18.202], [-4.262, 6.499, 18.229], [-4.663, 3.73, 18.259], [1.742, 8.515, 18.218], [1.35, 5.695, 18.21], [0.959, 2.907, 18.226], [-1.059, 8.914, 18.2], [-1.442, 6.097, 18.271], [-1.838, 3.321, 18.208], [-5.848, 5.322, 19.713], [-2.246, 10.499, 19.694], [-2.644, 7.735, 19.7], [-3.045, 4.898, 19.713], [-0.664, 1.721, 19.691], [2.929, 6.896, 19.684], [-5.466, 8.116, 19.694], [-3.448, 2.093, 19.684], [0.159, 7.323, 19.706], [-0.24, 4.489, 19.716]]}, "structure_relaxed_in_r2scan": {"lattice_angstrom": [[4.012, 8.024, 0.0], [-8.024, 4.012, 0.0], [0.507, 0.112, 36.681]], "species": ["Ni", "Ni", "Ni", "Ni", "Ni", "Ni", "Ni", "Ni", "Ni", "Ni", "Ga", "Ga", "Ga", "Ga", "Ga", "Ga", "Ga", "Ga", "Ga", "Ga", "Ni", "Ni", "Ni", "Ni", "Ni", "Ni", "Ni", "Ni", "P", "P", "P", "P", "Ni", "P", "Ni", "In", "In", "In", "In", "In", "P", "P", "P", "P", "P", "Al", "Al", "Al", "Al", "Al", "P", "P", "P", "P", "P", "In", "In", "In", "In", "In", "P", "P", "P", "P", "P", "Al", "Al", "Al", "Al", "Al", "P", "P", "P", "P", "P", "In", "In", "In", "In", "In", "P", "P", "P", "P", "P", "Al", "Al", "Al", "Al", "Al", "P", "P", "P", "P", "P", "In", "In", "In", "In", "In", "P", "P", "P", "P", "P", "Al", "Al", "Al", "Al", "Al", "Ni", "P", "P", "P", "P", "P", "Ni", "Ni", "Ni", "Ni", "Ni", "Ni", "Ga", "Ga", "Ga", "Ga", "Ga", "Ga", "Ga", "Ga", "Ga", "Ga", "Ni", "Ni", "Ni", "Ni", "Ni", "Ni", "Ni", "Ni", "Ni", "Ni", "Ga", "Ga", "Ga", "Ga", "Ga", "Ga", "Ga", "Ga", "Ga", "Ga", "Ni", "Ni", "Ni", "Ni", "Ni", "Ni", "Ni", "Ni", "Ni", "Ni", "Ga", "Ga", "Ga", "Ga", "Ga", "Ga", "Ga", "Ga", "Ga", "Ga"], "cartesian_positions_angstrom": [[-7.999, 3.969, -15.634], [-1.95, 6.013, -15.514], [-5.111, 3.54, -15.472], [-4.376, 9.22, -15.499], [0.451, 2.777, -15.482], [1.234, 8.438, -15.466], [-4.748, 6.449, -15.476], [0.879, 5.6, -15.456], [-1.564, 8.883, -15.336], [-2.356, 3.119, -15.357], [-6.315, 5.105, -14.103], [-0.449, 7.247, -14.016], [-3.442, 4.777, -14.009], [2.449, 6.859, -14.017], [-3.192, 7.567, -13.978], [-1.073, 1.475, -13.973], [-2.847, 10.543, -13.983], [-0.714, 4.469, -13.98], [-5.991, 7.983, -13.932], [-3.955, 1.993, -13.803], [0.769, 5.921, -12.503], [-4.705, 6.128, -12.526], [-1.972, 8.984, -12.426], [-1.922, 3.086, -12.405], [0.617, 2.136, -12.277], [-4.394, 10.079, -12.061], [-5.897, 3.897, -11.768], [1.918, 8.046, -11.672], [0.018, 0.162, -11.58], [-3.648, 4.302, -11.557], [-0.314, 7.724, -11.551], [-3.727, 7.909, -11.512], [-5.938, 8.077, -11.538], [-0.167, 4.14, -11.495], [-3.962, 2.012, -11.411], [-2.037, 6.058, -10.025], [-5.98, 6.022, -9.926], [-2.109, 10.196, -9.878], [1.96, 6.033, -9.86], [-1.899, 1.843, -9.84], [-0.011, 10.028, -8.342], [-3.998, 6.015, -8.296], [-0.055, 6.018, -8.295], [0.054, 2.015, -8.272], [-4.041, 10.041, -8.264], [-4.007, 4.013, -7.017], [-0.017, 8.02, -7.015], [-4.02, 8.006, -6.991], [-0.003, 4.034, -6.987], [0.004, 0.012, -6.964], [-6.004, 4.009, -5.695], [2.002, 4.015, -5.691], [1.99, 8.028, -5.702], [-2.012, 4.008, -5.698], [-2.011, 8.028, -5.698], [-2.006, 10.03, -4.14], [-6.018, 6.018, -4.14], [2.006, 6.018, -4.14], [-2.006, 2.006, -4.14], [-2.006, 6.018, -4.14], [0.0, 10.03, -2.588], [-4.012, 6.018, -2.588], [-4.012, 10.03, -2.588], [0.0, 2.006, -2.588], [0.0, 6.018, -2.588], [-4.012, 4.012, -1.294], [-4.012, 8.024, -1.294], [0.0, 0.0, -1.294], [0.0, 4.012, -1.294], [0.0, 8.024, -1.294], [-6.018, 4.012, 0.0], [2.006, 4.012, 0.0], [2.006, 8.024, 0.0], [-2.006, 4.012, 0.0], [-2.006, 8.024, 0.0], [-2.006, 10.03, 1.552], [-6.018, 6.018, 1.552], [2.006, 6.018, 1.552], [-2.006, 2.006, 1.552], [-2.006, 6.018, 1.552], [0.0, 10.03, 3.104], [-4.012, 6.018, 3.104], [-4.012, 10.03, 3.104], [0.0, 2.006, 3.104], [0.0, 6.018, 3.104], [-4.012, 4.012, 4.398], [-4.012, 8.024, 4.398], [0.0, 0.0, 4.398], [0.0, 4.012, 4.398], [0.0, 8.024, 4.398], [-6.004, 3.991, 5.695], [2.003, 4.024, 5.663], [1.983, 8.031, 5.713], [-2.019, 3.997, 5.684], [-1.985, 8.03, 5.703], [-6.036, 6.033, 7.188], [-2.005, 6.003, 7.223], [1.997, 6.005, 7.239], [-1.9, 10.021, 7.283], [-2.107, 2.02, 7.28], [-0.038, 1.894, 8.702], [-3.973, 10.006, 8.717], [-4.03, 6.12, 8.728], [-0.012, 5.652, 8.765], [-4.01, 2.047, 8.989], [-4.001, 11.968, 9.979], [-4.043, 4.165, 10.049], [-3.947, 8.079, 10.054], [-0.037, 3.693, 10.222], [-0.041, 6.962, 10.666], [0.169, 9.303, 11.122], [-6.03, 4.7, 11.309], [2.084, 4.282, 11.35], [2.107, 8.029, 11.418], [-2.129, 4.33, 11.414], [-1.993, 8.251, 11.427], [-1.89, 10.522, 11.522], [-1.641, 2.191, 11.822], [1.011, 2.571, 12.307], [1.371, 6.108, 12.425], [-7.831, 4.118, 12.426], [-1.388, 6.149, 12.507], [-3.521, 2.083, 13.504], [-5.429, 8.109, 13.699], [-0.162, 4.477, 13.724], [-3.056, 4.849, 13.72], [-2.331, 10.517, 13.784], [-2.668, 7.764, 13.756], [-5.791, 5.227, 13.807], [-0.699, 1.74, 13.921], [0.144, 7.409, 13.927], [2.945, 6.92, 13.973], [-4.581, 3.672, 15.162], [-4.257, 6.518, 15.212], [1.011, 2.92, 15.228], [-3.812, 9.23, 15.302], [-1.509, 6.03, 15.207], [1.424, 5.669, 15.307], [-7.448, 4.12, 15.314], [-1.045, 8.994, 15.293], [-1.906, 3.288, 15.327], [1.689, 8.608, 15.426], [-5.845, 5.308, 16.748], [-2.236, 10.555, 16.759], [-2.615, 7.657, 16.742], [-3.061, 4.921, 16.758], [-0.618, 1.718, 16.774], [2.971, 6.915, 16.779], [-5.461, 8.088, 16.766], [-3.498, 2.154, 16.798], [0.12, 7.26, 16.744], [-0.247, 4.515, 16.721], [-7.458, 4.107, 18.274], [-3.831, 9.28, 18.196], [-4.253, 6.509, 18.249], [-4.639, 3.751, 18.279], [1.72, 8.524, 18.218], [1.347, 5.694, 18.254], [0.951, 2.921, 18.256], [-1.053, 8.895, 18.189], [-1.447, 6.093, 18.315], [-1.839, 3.324, 18.228], [-5.838, 5.326, 19.733], [-2.22, 10.487, 19.708], [-2.63, 7.745, 19.739], [-3.041, 4.888, 19.764], [-0.673, 1.719, 19.715], [2.93, 6.9, 19.687], [-5.457, 8.121, 19.729], [-3.46, 2.092, 19.725], [0.152, 7.345, 19.744], [-0.246, 4.488, 19.762]]}}], "notes_on_the_results": {"notes": ["in cells 1 and 2 the two interfaces together are rich in the semiconductor's anions, as the search could choose among a face's endings and add atoms; a real contact with fewer to draw on could have another barrier", "the search could add or remove atoms at the chemical potentials given, as if from a reservoir, and the interface energy includes what that gained; had the two crystals been their only source, with pure elements left over or the alloy's proportions shifted, the same cells would give 1.10 J/m², or less if those elements reacted in turn", "along (001) this ordered alloy is a stack of pure planes, and the search tried only three of each face's four endings, so which parent compound's layer meets the contact, and a surplus of up to a plane, may come from that limit or from only a slight preference"]}, "run_times": ["structure search with the learned potential PET-MAD, 4 runs (110 to 184 atoms): 637 to 1,350 s each on 16 vCPUs (AMD EPYC).", "r²SCAN relaxation in our DFT code, 2 runs (136 to 172 atoms): 121 to 207 s each on 16 vCPUs (AMD EPYC).", "r²SCAN single point in our DFT code (136 atoms): 920 s on 16 vCPUs (AMD EPYC).", "r²SCAN single point in our DFT code (172 atoms): 157 s on 60 vCPUs (AMD EPYC)."]}